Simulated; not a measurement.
{"formula": "TaRu3", "space_group": "Pm-3m", "property": "Bader charges", "method": {"name": "r²SCAN, with Bader's analysis of the density", "program": "our DFT code", "known_error": "In our tests on over 100 crystals, our DFT code's and VASP's mean charges of an element differed by 0.01 e in the median, and by about 0.3 e at most, in perchlorates, where our DFT code's match a calculation with all the electrons."}, "notes": ["A Bader charge is not an oxidation state: in a salt it's usually smaller, and in an alloy it also counts how the atoms share the space.", "Our own script averages the atoms' charges, and gives any maximum of the density on a bond between two like atoms of a non-metal or metalloid to those atoms.", "Electrons between the atoms, as in an electride, count as an atom's unless the density has a maximum there.", "The values leave out spin–orbit coupling."], "values": {"mean_charges_e": {"Ta": 1.43, "Ru": -0.48}, "mean_basin_volumes_Å3": {"Ta": 12.2, "Ru": 15.3}}, "structure": {"cell": {"a": 3.872}, "sites": [["Ta", "1a", 0, 0, 0], ["Ru", "3c", 0, 0.5, 0.5]], "relaxed_in": "r²SCAN", "starting_structure": "a calculated one from the Materials Project"}, "ground_state": {"method": "r²SCAN", "program": "our DFT code", "energy_above_hull_meV_per_atom": 65, "magnetic_order": "none"}, "run_times": {"this_property": ["Our DFT code, r²SCAN single point with Bader charges (4 atoms, 3,456 k-points): 9 s on 4 vCPUs (AMD EPYC)."]}}